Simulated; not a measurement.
{"material": "amorphous GeSiO₄ on GaN", "family": "amorphous insulators on GaN and silicon carbide", "design": {"channel": "GaN", "host": "Ge", "guest": "Si", "share": 0.5, "nitrogen": 0}, "what": "one periodic stack of amorphous GeSiO₄ and GaN(0001), with two interfaces", "formula": "Ga120Ge20H18N120O89Si20", "method": "Quenched from the melt with the learned potential PET-MAD, and partly relaxed in r²SCAN with the channel's inner planes held. The barriers use this stack's line-up, HSE06 edges for the channel, and dielectric-dependent PBE0 edges for the vibrating glass. The channel is two mirrored halves, whose backs are capped with hydrogen and face each other across a gap.", "check_against_measurements": {"summary": "Barriers for holes were compared with 18 photoemission values from three groups, mostly of simple oxides on GaN. A change of insulator within one group's values was 0.63 eV off, against 1.03 eV for predicting no change, but among the metal oxides alone it was hardly better than predicting no change. Barriers for electrons failed the same check (1.6 eV off, no better than no change), and oxynitrides, the interface's own dipole and the other properties are unchecked.", "properties": {"barrier for holes": {"bar": "missed, with an error in a change of 0.63 eV, where 0.5 was allowed and predicting no change gives 1.03", "least_change_taken_as_resolved": "0.65 eV"}}, "failed": {"barrier for electrons": "an error in a change of 1.63 eV, against a bar of 0.50 and 1.60 for predicting no change"}}, "known_limit": "Against 12 measured cases on GaN and SiC, ten of this method's conduction edges were within about 0.8 eV, as often high as low. MgO's was about 3 eV too low, and that of an oxide of Al and Ti 1.5 eV too high. So a change in the barrier for electrons between insulators was no better than predicting none.", "caveats": ["By our own rule, a cell is partly crystallised if its cations' strongest Bragg peak is over half a perfect crystal's. Glassy ones have 0.15 to 0.4 of it, and some lie between.", "The hybrid's gaps of these glasses can miss those of real films by about 2 eV either way. Silica's is 9.9 eV against a measured 8.9 (Afanas'ev and Stesmans, 2000), and MgO's barriers on GaN are 2.3 eV for holes and 0.1 for electrons, against a measured 1.2 and 2.8 (Supardan and colleagues, 2019)."], "against_photoemission": "This very pair wasn't compared. In the check's SiO₂ on GaN, the barrier for holes is within 0.1 eV of the median of 2 series of measurements (whose values span 1.2 eV). This design may miss by another amount.", "quench_ps": 13.8, "partly_crystallised": false, "strongest_bragg_peak_of_the_cations": 0.208, "barriers_ev": {"electrons": 1.512, "holes": 3.55}, "r2scan_gap_at_one_k_point_ev": 0.757, "largest_force_left_ev_angstrom": 0.115, "structure_from_learned_potential": {"lattice_angstrom": [[9.567, 5.524, 0.0], [-9.567, 5.524, 0.0], [0.0, 0.0, 48.064]], "sites_fractional": [["Ga", 0.9924, 0.4972, 0.585], ["Ga", 0.1695, 0.8435, 0.5817], ["Ga", 0.9941, 0.0014, 0.5809], ["Ga", 0.1617, 0.3324, 0.5821], ["Ga", 0.3303, 0.6643, 0.5818], ["Ga", 0.338, 0.1707, 0.5846], ["Ga", 0.4976, 0.5, 0.5835], ["Ga", 0.6604, 0.8296, 0.5819], ["Ga", 0.4884, 0.9892, 0.5845], ["Ga", 0.6657, 0.34, 0.5856], ["Ga", 0.833, 0.6643, 0.5825], ["Ga", 0.8286, 0.1656, 0.5835], ["N", 0.1621, 0.6689, 0.5723], ["N", 0.3332, 0.0044, 0.5695], ["N", 0.1664, 0.1654, 0.571], ["N", 0.33, 0.4994, 0.5691], ["N", 0.4951, 0.8298, 0.569], ["N", 0.4997, 0.3356, 0.5704], ["N", 0.6664, 0.6656, 0.5705], ["N", 0.8275, 0.9991, 0.5688], ["N", 0.6573, 0.1638, 0.573], ["N", 0.8321, 0.5, 0.5691], ["N", 0.0, 0.8361, 0.5697], ["N", 0.9946, 0.3323, 0.5702], ["Ga", 0.1652, 0.6662, 0.5301], ["Ga", 0.3339, 0.0012, 0.5293], ["Ga", 0.1676, 0.1668, 0.5298], ["Ga", 0.3335, 0.5, 0.5292], ["Ga", 0.4995, 0.8333, 0.529], ["Ga", 0.5007, 0.3338, 0.5301], ["Ga", 0.6666, 0.6661, 0.5297], ["Ga", 0.8323, 0.0002, 0.5289], ["Ga", 0.665, 0.1667, 0.531], ["Ga", 0.8331, 0.4995, 0.5295], ["Ga", 0.9998, 0.8333, 0.5291], ["Ga", 0.9991, 0.3333, 0.5298], ["N", 0.0, 0.5, 0.5164], ["N", 0.1667, 0.8333, 0.5164], ["N", 0.0, 0.0, 0.5164], ["N", 0.1667, 0.3333, 0.5164], ["N", 0.3333, 0.6667, 0.5164], ["N", 0.3333, 0.1667, 0.5164], ["N", 0.5, 0.5, 0.5164], ["N", 0.6667, 0.8333, 0.5164], ["N", 0.5, 0.0, 0.5164], ["N", 0.6667, 0.3333, 0.5164], ["N", 0.8333, 0.6667, 0.5164], ["N", 0.8333, 0.1667, 0.5164], ["Ga", 0.0, 0.5, 0.4757], ["Ga", 0.1667, 0.8333, 0.4757], ["Ga", 0.0, 0.0, 0.4757], ["Ga", 0.1667, 0.3333, 0.4757], ["Ga", 0.3333, 0.6667, 0.4757], ["Ga", 0.3333, 0.1667, 0.4757], ["Ga", 0.5, 0.5, 0.4757], ["Ga", 0.6667, 0.8333, 0.4757], ["Ga", 0.5, 0.0, 0.4757], ["Ga", 0.6667, 0.3333, 0.4757], ["Ga", 0.8333, 0.6667, 0.4757], ["Ga", 0.8333, 0.1667, 0.4757], ["N", 0.1667, 0.6667, 0.4624], ["N", 0.3333, 1.0, 0.4624], ["N", 0.1667, 0.1667, 0.4624], ["N", 0.3333, 0.5, 0.4624], ["N", 0.5, 0.8333, 0.4624], ["N", 0.5, 0.3333, 0.4624], ["N", 0.6667, 0.6667, 0.4624], ["N", 0.8333, 1.0, 0.4624], ["N", 0.6667, 0.1667, 0.4624], ["N", 0.8333, 0.5, 0.4624], ["N", 0.0, 0.8333, 0.4624], ["N", 1.0, 0.3333, 0.4624], ["Ga", 0.1667, 0.6667, 0.4216], ["Ga", 0.3333, 1.0, 0.4216], ["Ga", 0.1667, 0.1667, 0.4216], ["Ga", 0.3333, 0.5, 0.4216], ["Ga", 0.5, 0.8333, 0.4216], ["Ga", 0.5, 0.3333, 0.4216], ["Ga", 0.6667, 0.6667, 0.4216], ["Ga", 0.8333, 1.0, 0.4216], ["Ga", 0.6667, 0.1667, 0.4216], ["Ga", 0.8333, 0.5, 0.4216], ["Ga", 0.0, 0.8333, 0.4216], ["Ga", 1.0, 0.3333, 0.4216], ["N", 0.0, 0.5, 0.4083], ["N", 0.1667, 0.8333, 0.4083], ["N", 0.0, 0.0, 0.4083], ["N", 0.1667, 0.3333, 0.4083], ["N", 0.3333, 0.6667, 0.4083], ["N", 0.3333, 0.1667, 0.4083], ["N", 0.5, 0.5, 0.4083], ["N", 0.6667, 0.8333, 0.4083], ["N", 0.5, 0.0, 0.4083], ["N", 0.6667, 0.3333, 0.4083], ["N", 0.8333, 0.6667, 0.4083], ["N", 0.8333, 0.1667, 0.4083], ["Ga", 0.0, 0.5, 0.3676], ["Ga", 0.1667, 0.8333, 0.3676], ["Ga", 0.0, 0.0, 0.3676], ["Ga", 0.1667, 0.3333, 0.3676], ["Ga", 0.3333, 0.6667, 0.3676], ["Ga", 0.3333, 0.1667, 0.3676], ["Ga", 0.5, 0.5, 0.3676], ["Ga", 0.6667, 0.8333, 0.3676], ["Ga", 0.5, 0.0, 0.3676], ["Ga", 0.6667, 0.3333, 0.3676], ["Ga", 0.8333, 0.6667, 0.3676], ["Ga", 0.8333, 0.1667, 0.3676], ["N", 0.1667, 0.6667, 0.3543], ["N", 0.3333, 1.0, 0.3543], ["N", 0.1667, 0.1667, 0.3543], ["N", 0.3333, 0.5, 0.3543], ["N", 0.5, 0.8333, 0.3543], ["N", 0.5, 0.3333, 0.3543], ["N", 0.6667, 0.6667, 0.3543], ["N", 0.8333, 1.0, 0.3543], ["N", 0.6667, 0.1667, 0.3543], ["N", 0.8333, 0.5, 0.3543], ["N", 0.0, 0.8333, 0.3543], ["N", 1.0, 0.3333, 0.3543], ["H", 0.3333, 1.0, 0.3331], ["H", 0.1667, 0.1667, 0.3331], ["H", 0.3333, 0.5, 0.3331], ["H", 0.5, 0.8333, 0.3331], ["H", 0.6667, 0.6667, 0.3331], ["H", 0.6667, 0.1667, 0.3331], ["H", 0.8333, 0.5, 0.3331], ["H", 0.0, 0.8333, 0.3331], ["H", 1.0, 0.3333, 0.3331], ["Ga", 0.9965, 0.4894, 0.9987], ["Ga", 0.1733, 0.8314, 0.0016], ["Ga", 0.0048, 0.999, 0.0004], ["Ga", 0.1677, 0.337, 0.9985], ["Ga", 0.3363, 0.666, 0.0029], ["Ga", 0.335, 0.1677, 0.9998], ["Ga", 0.5018, 0.5014, 0.0003], ["Ga", 0.6665, 0.8281, 0.9969], ["Ga", 0.5053, 0.0019, 0.0002], ["Ga", 0.6671, 0.332, 1.0], ["Ga", 0.8382, 0.669, 0.0004], ["Ga", 0.8364, 0.1635, 0.9963], ["N", 0.1641, 0.6589, 0.0134], ["N", 0.3387, 0.004, 0.0136], ["N", 0.1718, 0.1719, 0.0131], ["N", 0.3349, 0.4997, 0.0144], ["N", 0.5037, 0.8346, 0.0137], ["N", 0.4996, 0.3332, 0.0131], ["N", 0.6696, 0.6666, 0.0135], ["N", 0.8326, 0.9946, 0.0113], ["N", 0.674, 0.1686, 0.0129], ["N", 0.8351, 0.4997, 0.0126], ["N", 0.0085, 0.8349, 0.0142], ["N", 0.998, 0.3256, 0.0134], ["Ga", 0.1655, 0.6647, 0.054], ["Ga", 0.3346, 0.0012, 0.054], ["Ga", 0.1678, 0.1683, 0.0535], ["Ga", 0.3331, 0.499, 0.0542], ["Ga", 0.5017, 0.8341, 0.0539], ["Ga", 0.4998, 0.3334, 0.0537], ["Ga", 0.667, 0.6673, 0.0536], ["Ga", 0.8324, 0.9993, 0.0526], ["Ga", 0.669, 0.1673, 0.0533], ["Ga", 0.8339, 0.5002, 0.0534], ["Ga", 0.0011, 0.8338, 0.0542], ["Ga", 0.9994, 0.3315, 0.0533], ["N", 0.0, 0.5, 0.0674], ["N", 0.1667, 0.8333, 0.0674], ["N", 0.0, 0.0, 0.0674], ["N", 0.1667, 0.3333, 0.0674], ["N", 0.3333, 0.6667, 0.0674], ["N", 0.3333, 0.1667, 0.0674], ["N", 0.5, 0.5, 0.0674], ["N", 0.6667, 0.8333, 0.0674], ["N", 0.5, 0.0, 0.0674], ["N", 0.6667, 0.3333, 0.0674], ["N", 0.8333, 0.6667, 0.0674], ["N", 0.8333, 0.1667, 0.0674], ["Ga", 0.0, 0.5, 0.1081], ["Ga", 0.1667, 0.8333, 0.1081], ["Ga", 0.0, 0.0, 0.1081], ["Ga", 0.1667, 0.3333, 0.1081], ["Ga", 0.3333, 0.6667, 0.1081], ["Ga", 0.3333, 0.1667, 0.1081], ["Ga", 0.5, 0.5, 0.1081], ["Ga", 0.6667, 0.8333, 0.1081], ["Ga", 0.5, 0.0, 0.1081], ["Ga", 0.6667, 0.3333, 0.1081], ["Ga", 0.8333, 0.6667, 0.1081], ["Ga", 0.8333, 0.1667, 0.1081], ["N", 0.1667, 0.6667, 0.1214], ["N", 0.3333, 1.0, 0.1214], ["N", 0.1667, 0.1667, 0.1214], ["N", 0.3333, 0.5, 0.1214], ["N", 0.5, 0.8333, 0.1214], ["N", 0.5, 0.3333, 0.1214], ["N", 0.6667, 0.6667, 0.1214], ["N", 0.8333, 1.0, 0.1214], ["N", 0.6667, 0.1667, 0.1214], ["N", 0.8333, 0.5, 0.1214], ["N", 0.0, 0.8333, 0.1214], ["N", 1.0, 0.3333, 0.1214], ["Ga", 0.1667, 0.6667, 0.1621], ["Ga", 0.3333, 1.0, 0.1621], ["Ga", 0.1667, 0.1667, 0.1621], ["Ga", 0.3333, 0.5, 0.1621], ["Ga", 0.5, 0.8333, 0.1621], ["Ga", 0.5, 0.3333, 0.1621], ["Ga", 0.6667, 0.6667, 0.1621], ["Ga", 0.8333, 1.0, 0.1621], ["Ga", 0.6667, 0.1667, 0.1621], ["Ga", 0.8333, 0.5, 0.1621], ["Ga", 0.0, 0.8333, 0.1621], ["Ga", 1.0, 0.3333, 0.1621], ["N", 0.0, 0.5, 0.1754], ["N", 0.1667, 0.8333, 0.1754], ["N", 0.0, 0.0, 0.1754], ["N", 0.1667, 0.3333, 0.1754], ["N", 0.3333, 0.6667, 0.1754], ["N", 0.3333, 0.1667, 0.1754], ["N", 0.5, 0.5, 0.1754], ["N", 0.6667, 0.8333, 0.1754], ["N", 0.5, 0.0, 0.1754], ["N", 0.6667, 0.3333, 0.1754], ["N", 0.8333, 0.6667, 0.1754], ["N", 0.8333, 0.1667, 0.1754], ["Ga", 0.0, 0.5, 0.2161], ["Ga", 0.1667, 0.8333, 0.2161], ["Ga", 0.0, 0.0, 0.2161], ["Ga", 0.1667, 0.3333, 0.2161], ["Ga", 0.3333, 0.6667, 0.2161], ["Ga", 0.3333, 0.1667, 0.2161], ["Ga", 0.5, 0.5, 0.2161], ["Ga", 0.6667, 0.8333, 0.2161], ["Ga", 0.5, 0.0, 0.2161], ["Ga", 0.6667, 0.3333, 0.2161], ["Ga", 0.8333, 0.6667, 0.2161], ["Ga", 0.8333, 0.1667, 0.2161], ["N", 0.1667, 0.6667, 0.2295], ["N", 0.3333, 1.0, 0.2295], ["N", 0.1667, 0.1667, 0.2295], ["N", 0.3333, 0.5, 0.2295], ["N", 0.5, 0.8333, 0.2295], ["N", 0.5, 0.3333, 0.2295], ["N", 0.6667, 0.6667, 0.2295], ["N", 0.8333, 1.0, 0.2295], ["N", 0.6667, 0.1667, 0.2295], ["N", 0.8333, 0.5, 0.2295], ["N", 0.0, 0.8333, 0.2295], ["N", 1.0, 0.3333, 0.2295], ["H", 0.3333, 1.0, 0.2507], ["H", 0.1667, 0.1667, 0.2507], ["H", 0.3333, 0.5, 0.2507], ["H", 0.5, 0.8333, 0.2507], ["H", 0.6667, 0.6667, 0.2507], ["H", 0.6667, 0.1667, 0.2507], ["H", 0.8333, 0.5, 0.2507], ["H", 0.0, 0.8333, 0.2507], ["H", 1.0, 0.3333, 0.2507], ["Si", 0.9361, 0.2379, 0.8692], ["O", 0.58, 0.05, 0.6774], ["O", 0.1713, 0.729, 0.6492], ["Ge", 0.5147, 0.2683, 0.9387], ["O", 0.8641, 0.5401, 0.6685], ["O", 0.2958, 0.7664, 0.8232], ["O", 0.602, 0.8709, 0.7079], ["O", 0.6974, 0.4071, 0.6211], ["O", 0.7511, 0.4836, 0.8732], ["Si", 0.9927, 0.2967, 0.7095], ["O", 0.3586, 0.6843, 0.963], ["O", 0.1003, 0.7793, 0.7811], ["Si", 0.7116, 0.2013, 0.6827], ["Si", 0.4388, 0.3016, 0.7354], ["Si", 0.9398, 0.437, 0.8246], ["Si", 0.0493, 0.0761, 0.8918], ["O", 0.1771, 0.3487, 0.77], ["O", 0.9328, 0.9654, 0.6199], ["O", 0.6918, 0.2907, 0.7057], ["Ge", 0.2494, 0.2634, 0.7886], ["Ge", 0.7788, 0.9763, 0.7015], ["O", 0.3397, 0.162, 0.9576], ["Si", 0.2748, 0.0836, 0.645], ["O", 0.6527, 0.0091, 0.9148], ["O", 0.8689, 0.5512, 0.9224], ["O", 0.5699, 0.4035, 0.9138], ["O", 0.8675, 0.4963, 0.7331], ["O", 0.5841, 0.1802, 0.859], ["O", 0.3879, 0.8945, 0.6168], ["O", 0.6447, 0.337, 0.9628], ["O", 0.367, 0.8869, 0.7134], ["O", 0.679, 0.9815, 0.762], ["O", 0.3055, 0.452, 0.6699], ["Ge", 0.1642, 0.0381, 0.9411], ["O", 0.6047, 0.4123, 0.7383], ["O", 0.3868, 0.1739, 0.6217], ["O", 0.3845, 0.2901, 0.7665], ["O", 0.5391, 0.0218, 0.9634], ["O", 0.2738, 0.8978, 0.8714], ["Ge", 0.1385, 0.7586, 0.8158], ["O", 0.6271, 0.0823, 0.8076], ["O", 0.7723, 0.3711, 0.8226], ["O", 0.6406, 0.8396, 0.6198], ["O", 0.2288, 0.84, 0.9653], ["O", 0.1006, 0.2497, 0.6996], ["O", 0.967, 0.307, 0.7417], ["O", 0.8798, 0.6883, 0.6198], ["Ge", 0.8434, 0.9922, 0.7645], ["O", 0.1491, 0.0827, 0.7906], ["Si", 0.197, 0.9792, 0.8587], ["Ge", 0.3597, 0.3235, 0.8502], ["O", 0.1543, 0.956, 0.6231], ["Ge", 0.6363, 0.0701, 0.8443], ["O", 0.8876, 0.9944, 0.7282], ["O", 0.4406, 0.6207, 0.9169], ["O", 0.5004, 0.1329, 0.9179], ["O", 0.2738, 0.3396, 0.8207], ["O", 0.4787, 0.5066, 0.621], ["Si", 0.4866, 0.8987, 0.6925], ["O", 0.3161, 0.6333, 0.6224], ["O", 0.387, 0.861, 0.9219], ["O", 0.9076, 0.0143, 0.9101], ["Si", 0.2773, 0.7581, 0.9448], ["Si", 0.8288, 0.4367, 0.6406], ["O", 0.0049, 0.8476, 0.6707], ["O", 0.9307, 0.1441, 0.784], ["Ge", 0.3474, 0.9931, 0.7387], ["O", 0.4184, 0.7896, 0.6672], ["O", 0.9883, 0.4035, 0.7945], ["O", 0.8318, 0.1645, 0.6973], ["Ge", 0.3499, 0.8002, 0.859], ["Si", 0.7141, 0.356, 0.737], ["Ge", 0.6555, 0.3554, 0.8492], ["Si", 0.2546, 0.3042, 0.6858], ["O", 0.4839, 0.5174, 0.9628], ["O", 0.3633, 0.3414, 0.7112], ["O", 0.6254, 0.7943, 0.9592], ["O", 0.1873, 0.1433, 0.9119], ["O", 0.8584, 0.7311, 0.9652], ["O", 0.0463, 0.0357, 0.9639], ["O", 0.0156, 0.432, 0.693], ["Si", 0.6138, 0.0776, 0.7749], ["O", 0.1579, 0.6265, 0.9291], ["O", 0.5267, 0.3851, 0.8358], ["O", 0.1756, 0.9605, 0.7413], ["O", 0.4291, 0.1582, 0.724], ["O", 0.1395, 0.9064, 0.8283], ["O", 0.0044, 0.6027, 0.8278], ["Ge", 0.3209, 0.4738, 0.6342], ["O", 0.7757, 0.2839, 0.6553], ["O", 0.8245, 0.1386, 0.6212], ["O", 0.0778, 0.8682, 0.9249], ["O", 0.4472, 0.9954, 0.7668], ["Ge", 0.1045, 0.4527, 0.9411], ["O", 0.8158, 0.9465, 0.6682], ["Si", 0.5235, 0.0086, 0.9306], ["O", 0.8602, 0.151, 0.9586], ["Ge", 0.8272, 0.1039, 0.9245], ["O", 0.2951, 0.9894, 0.6693], ["O", 0.5307, 0.8999, 0.8554], ["O", 0.1663, 0.4216, 0.9084], ["Ge", 0.7867, 0.9794, 0.6337], ["O", 0.3019, 0.1466, 0.8558], ["O", 0.9651, 0.4751, 0.6221], ["Ge", 0.1491, 0.8219, 0.6769], ["Si", 0.3291, 0.7711, 0.6394], ["O", 0.1732, 0.3372, 0.6197], ["O", 0.8883, 0.2493, 0.9006], ["O", 0.807, 0.1148, 0.8511], ["Ge", 0.9471, 0.5433, 0.7001], ["O", 0.3033, 0.6406, 0.8736], ["O", 0.9689, 0.442, 0.9619], ["O", 0.8982, 0.8723, 0.7732], ["O", 0.2364, 0.1844, 0.6636], ["Ge", 0.9779, 0.8461, 0.6354], ["Si", 0.7297, 0.5238, 0.9048], ["Ge", 0.908, 0.7249, 0.9319], ["O", 0.185, 0.3827, 0.9617], ["Ge", 0.0803, 0.9234, 0.7736], ["O", 0.689, 0.2336, 0.7593], ["Si", 0.4889, 0.6524, 0.9492], ["Si", 0.3165, 0.5298, 0.8944], ["O", 0.0897, 0.7116, 0.7055], ["Si", 0.0158, 0.3062, 0.774], ["O", 0.9898, 0.3783, 0.8503], ["O", 0.0561, 0.9559, 0.8736], ["O", 0.7645, 0.6873, 0.908], ["O", 0.3614, 0.4357, 0.8752], ["O", 0.0555, 0.1926, 0.8699]]}, "structure_after_r2scan": {"lattice_angstrom": [[9.567, 5.524, 0.0], [-9.567, 5.524, 0.0], [0.0, 0.0, 48.064]], "sites_fractional": [["Ga", 0.9938, 0.4976, 0.5853], ["Ga", 0.1713, 0.8434, 0.5819], ["Ga", 0.9967, 0.0019, 0.5811], ["Ga", 0.164, 0.3328, 0.5827], ["Ga", 0.3321, 0.6649, 0.5822], ["Ga", 0.3408, 0.1709, 0.5851], ["Ga", 0.5002, 0.5011, 0.584], ["Ga", 0.6622, 0.8308, 0.5822], ["Ga", 0.4904, 0.9901, 0.5848], ["Ga", 0.6672, 0.3412, 0.5862], ["Ga", 0.8348, 0.6651, 0.583], ["Ga", 0.8307, 0.1666, 0.5839], ["N", 0.1639, 0.6688, 0.5723], ["N", 0.3351, 0.0046, 0.5697], ["N", 0.1692, 0.1661, 0.5713], ["N", 0.3321, 0.5002, 0.5695], ["N", 0.4965, 0.8303, 0.5693], ["N", 0.5015, 0.3366, 0.5707], ["N", 0.6683, 0.6668, 0.5707], ["N", 0.8299, 0.0001, 0.5691], ["N", 0.6594, 0.1653, 0.5733], ["N", 0.8336, 0.5009, 0.5694], ["N", 0.0018, 0.8365, 0.5699], ["N", 0.997, 0.333, 0.5705], ["Ga", 0.1653, 0.6662, 0.5301], ["Ga", 0.3341, 0.0013, 0.5294], ["Ga", 0.1679, 0.1669, 0.53], ["Ga", 0.3336, 0.5, 0.5293], ["Ga", 0.4996, 0.8334, 0.5291], ["Ga", 0.5007, 0.3339, 0.5302], ["Ga", 0.6667, 0.6662, 0.5298], ["Ga", 0.8324, 0.0003, 0.529], ["Ga", 0.665, 0.1667, 0.531], ["Ga", 0.8332, 0.4996, 0.5297], ["Ga", 0.9998, 0.8333, 0.5292], ["Ga", 0.9992, 0.3334, 0.5299], ["N", 0.0, 0.5, 0.5164], ["N", 0.1667, 0.8333, 0.5164], ["N", 0.0, 0.0, 0.5164], ["N", 0.1667, 0.3333, 0.5164], ["N", 0.3333, 0.6667, 0.5164], ["N", 0.3333, 0.1667, 0.5164], ["N", 0.5, 0.5, 0.5164], ["N", 0.6667, 0.8333, 0.5164], ["N", 0.5, 0.0, 0.5164], ["N", 0.6667, 0.3333, 0.5164], ["N", 0.8333, 0.6667, 0.5164], ["N", 0.8333, 0.1667, 0.5164], ["Ga", 0.0, 0.5, 0.4757], ["Ga", 0.1667, 0.8333, 0.4757], ["Ga", 0.0, 0.0, 0.4757], ["Ga", 0.1667, 0.3333, 0.4757], ["Ga", 0.3333, 0.6667, 0.4757], ["Ga", 0.3333, 0.1667, 0.4757], ["Ga", 0.5, 0.5, 0.4757], ["Ga", 0.6667, 0.8333, 0.4757], ["Ga", 0.5, 0.0, 0.4757], ["Ga", 0.6667, 0.3333, 0.4757], ["Ga", 0.8333, 0.6667, 0.4757], ["Ga", 0.8333, 0.1667, 0.4757], ["N", 0.1667, 0.6667, 0.4624], ["N", 0.3333, 1.0, 0.4624], ["N", 0.1667, 0.1667, 0.4624], ["N", 0.3333, 0.5, 0.4624], ["N", 0.5, 0.8333, 0.4624], ["N", 0.5, 0.3333, 0.4624], ["N", 0.6667, 0.6667, 0.4624], ["N", 0.8333, 1.0, 0.4624], ["N", 0.6667, 0.1667, 0.4624], ["N", 0.8333, 0.5, 0.4624], ["N", 0.0, 0.8333, 0.4624], ["N", 1.0, 0.3333, 0.4624], ["Ga", 0.1667, 0.6667, 0.4216], ["Ga", 0.3333, 1.0, 0.4216], ["Ga", 0.1667, 0.1667, 0.4216], ["Ga", 0.3333, 0.5, 0.4216], ["Ga", 0.5, 0.8333, 0.4216], ["Ga", 0.5, 0.3333, 0.4216], ["Ga", 0.6667, 0.6667, 0.4216], ["Ga", 0.8333, 1.0, 0.4216], ["Ga", 0.6667, 0.1667, 0.4216], ["Ga", 0.8333, 0.5, 0.4216], ["Ga", 0.0, 0.8333, 0.4216], ["Ga", 1.0, 0.3333, 0.4216], ["N", 0.0, 0.5, 0.4083], ["N", 0.1667, 0.8333, 0.4083], ["N", 0.0, 0.0, 0.4083], ["N", 0.1667, 0.3333, 0.4083], ["N", 0.3333, 0.6667, 0.4083], ["N", 0.3333, 0.1667, 0.4083], ["N", 0.5, 0.5, 0.4083], ["N", 0.6667, 0.8333, 0.4083], ["N", 0.5, 0.0, 0.4083], ["N", 0.6667, 0.3333, 0.4083], ["N", 0.8333, 0.6667, 0.4083], ["N", 0.8333, 0.1667, 0.4083], ["Ga", 0.0, 0.5, 0.3676], ["Ga", 0.1667, 0.8333, 0.3676], ["Ga", 0.0, 0.0, 0.3676], ["Ga", 0.1667, 0.3333, 0.3676], ["Ga", 0.3333, 0.6667, 0.3676], ["Ga", 0.3333, 0.1667, 0.3676], ["Ga", 0.5, 0.5, 0.3676], ["Ga", 0.6667, 0.8333, 0.3676], ["Ga", 0.5, 0.0, 0.3676], ["Ga", 0.6667, 0.3333, 0.3676], ["Ga", 0.8333, 0.6667, 0.3676], ["Ga", 0.8333, 0.1667, 0.3676], ["N", 0.1667, 0.6667, 0.3543], ["N", 0.3333, 1.0, 0.3543], ["N", 0.1667, 0.1667, 0.3543], ["N", 0.3333, 0.5, 0.3543], ["N", 0.5, 0.8333, 0.3543], ["N", 0.5, 0.3333, 0.3543], ["N", 0.6667, 0.6667, 0.3543], ["N", 0.8333, 1.0, 0.3543], ["N", 0.6667, 0.1667, 0.3543], ["N", 0.8333, 0.5, 0.3543], ["N", 0.0, 0.8333, 0.3543], ["N", 1.0, 0.3333, 0.3543], ["H", 0.3333, 1.0, 0.3331], ["H", 0.1667, 0.1667, 0.3331], ["H", 0.3333, 0.5, 0.3331], ["H", 0.5, 0.8333, 0.3331], ["H", 0.6667, 0.6667, 0.3331], ["H", 0.6667, 0.1667, 0.3331], ["H", 0.8333, 0.5, 0.3331], ["H", 0.0, 0.8333, 0.3331], ["H", 1.0, 0.3333, 0.3331], ["Ga", 0.9949, 0.4893, 0.9994], ["Ga", 0.1723, 0.8314, 0.002], ["Ga", 0.0038, 0.9998, 0.0009], ["Ga", 0.1667, 0.3377, 0.9993], ["Ga", 0.3356, 0.6668, 0.0034], ["Ga", 0.3337, 0.1678, 0.0004], ["Ga", 0.5007, 0.502, 0.0009], ["Ga", 0.6652, 0.8283, 0.9974], ["Ga", 0.5043, 0.0025, 0.0006], ["Ga", 0.6655, 0.3325, 0.0003], ["Ga", 0.8373, 0.6699, 0.0008], ["Ga", 0.8351, 0.1638, 0.9969], ["N", 0.1633, 0.659, 0.0135], ["N", 0.3377, 0.004, 0.0137], ["N", 0.1708, 0.1724, 0.0133], ["N", 0.3341, 0.5006, 0.0146], ["N", 0.503, 0.8354, 0.0138], ["N", 0.4983, 0.3336, 0.0133], ["N", 0.6688, 0.6671, 0.0137], ["N", 0.8316, 0.995, 0.0115], ["N", 0.6728, 0.1693, 0.0129], ["N", 0.8336, 0.5002, 0.0126], ["N", 0.0079, 0.8356, 0.0143], ["N", 0.9968, 0.3258, 0.0137], ["Ga", 0.1655, 0.6647, 0.0542], ["Ga", 0.3345, 0.0013, 0.0541], ["Ga", 0.1678, 0.1684, 0.0537], ["Ga", 0.333, 0.4991, 0.0544], ["Ga", 0.5016, 0.8342, 0.054], ["Ga", 0.4996, 0.3334, 0.0539], ["Ga", 0.6669, 0.6674, 0.0538], ["Ga", 0.8323, 0.9993, 0.0528], ["Ga", 0.6689, 0.1674, 0.0534], ["Ga", 0.8338, 0.5003, 0.0535], ["Ga", 0.001, 0.8339, 0.0543], ["Ga", 0.9993, 0.3315, 0.0536], ["N", 0.0, 0.5, 0.0674], ["N", 0.1667, 0.8333, 0.0674], ["N", 0.0, 0.0, 0.0674], ["N", 0.1667, 0.3333, 0.0674], ["N", 0.3333, 0.6667, 0.0674], ["N", 0.3333, 0.1667, 0.0674], ["N", 0.5, 0.5, 0.0674], ["N", 0.6667, 0.8333, 0.0674], ["N", 0.5, 0.0, 0.0674], ["N", 0.6667, 0.3333, 0.0674], ["N", 0.8333, 0.6667, 0.0674], ["N", 0.8333, 0.1667, 0.0674], ["Ga", 0.0, 0.5, 0.1081], ["Ga", 0.1667, 0.8333, 0.1081], ["Ga", 0.0, 0.0, 0.1081], ["Ga", 0.1667, 0.3333, 0.1081], ["Ga", 0.3333, 0.6667, 0.1081], ["Ga", 0.3333, 0.1667, 0.1081], ["Ga", 0.5, 0.5, 0.1081], ["Ga", 0.6667, 0.8333, 0.1081], ["Ga", 0.5, 0.0, 0.1081], ["Ga", 0.6667, 0.3333, 0.1081], ["Ga", 0.8333, 0.6667, 0.1081], ["Ga", 0.8333, 0.1667, 0.1081], ["N", 0.1667, 0.6667, 0.1214], ["N", 0.3333, 1.0, 0.1214], ["N", 0.1667, 0.1667, 0.1214], ["N", 0.3333, 0.5, 0.1214], ["N", 0.5, 0.8333, 0.1214], ["N", 0.5, 0.3333, 0.1214], ["N", 0.6667, 0.6667, 0.1214], ["N", 0.8333, 1.0, 0.1214], ["N", 0.6667, 0.1667, 0.1214], ["N", 0.8333, 0.5, 0.1214], ["N", 0.0, 0.8333, 0.1214], ["N", 1.0, 0.3333, 0.1214], ["Ga", 0.1667, 0.6667, 0.1621], ["Ga", 0.3333, 1.0, 0.1621], ["Ga", 0.1667, 0.1667, 0.1621], ["Ga", 0.3333, 0.5, 0.1621], ["Ga", 0.5, 0.8333, 0.1621], ["Ga", 0.5, 0.3333, 0.1621], ["Ga", 0.6667, 0.6667, 0.1621], ["Ga", 0.8333, 1.0, 0.1621], ["Ga", 0.6667, 0.1667, 0.1621], ["Ga", 0.8333, 0.5, 0.1621], ["Ga", 0.0, 0.8333, 0.1621], ["Ga", 1.0, 0.3333, 0.1621], ["N", 0.0, 0.5, 0.1754], ["N", 0.1667, 0.8333, 0.1754], ["N", 0.0, 0.0, 0.1754], ["N", 0.1667, 0.3333, 0.1754], ["N", 0.3333, 0.6667, 0.1754], ["N", 0.3333, 0.1667, 0.1754], ["N", 0.5, 0.5, 0.1754], ["N", 0.6667, 0.8333, 0.1754], ["N", 0.5, 0.0, 0.1754], ["N", 0.6667, 0.3333, 0.1754], ["N", 0.8333, 0.6667, 0.1754], ["N", 0.8333, 0.1667, 0.1754], ["Ga", 0.0, 0.5, 0.2161], ["Ga", 0.1667, 0.8333, 0.2161], ["Ga", 0.0, 0.0, 0.2161], ["Ga", 0.1667, 0.3333, 0.2161], ["Ga", 0.3333, 0.6667, 0.2161], ["Ga", 0.3333, 0.1667, 0.2161], ["Ga", 0.5, 0.5, 0.2161], ["Ga", 0.6667, 0.8333, 0.2161], ["Ga", 0.5, 0.0, 0.2161], ["Ga", 0.6667, 0.3333, 0.2161], ["Ga", 0.8333, 0.6667, 0.2161], ["Ga", 0.8333, 0.1667, 0.2161], ["N", 0.1667, 0.6667, 0.2295], ["N", 0.3333, 1.0, 0.2295], ["N", 0.1667, 0.1667, 0.2295], ["N", 0.3333, 0.5, 0.2295], ["N", 0.5, 0.8333, 0.2295], ["N", 0.5, 0.3333, 0.2295], ["N", 0.6667, 0.6667, 0.2295], ["N", 0.8333, 1.0, 0.2295], ["N", 0.6667, 0.1667, 0.2295], ["N", 0.8333, 0.5, 0.2295], ["N", 0.0, 0.8333, 0.2295], ["N", 1.0, 0.3333, 0.2295], ["H", 0.3333, 1.0, 0.2507], ["H", 0.1667, 0.1667, 0.2507], ["H", 0.3333, 0.5, 0.2507], ["H", 0.5, 0.8333, 0.2507], ["H", 0.6667, 0.6667, 0.2507], ["H", 0.6667, 0.1667, 0.2507], ["H", 0.8333, 0.5, 0.2507], ["H", 0.0, 0.8333, 0.2507], ["H", 1.0, 0.3333, 0.2507], ["Si", 0.9329, 0.2381, 0.8697], ["O", 0.5839, 0.0529, 0.6776], ["O", 0.176, 0.7296, 0.6499], ["Ge", 0.5107, 0.2681, 0.939], ["O", 0.8655, 0.5417, 0.6691], ["O", 0.2922, 0.7651, 0.824], ["O", 0.6064, 0.8753, 0.7084], ["O", 0.6985, 0.4088, 0.6217], ["O", 0.748, 0.4837, 0.8736], ["Si", 0.9969, 0.3001, 0.7097], ["O", 0.3565, 0.6841, 0.9632], ["O", 0.1002, 0.78, 0.7815], ["Si", 0.7151, 0.2043, 0.6829], ["Si", 0.4419, 0.3032, 0.7359], ["Si", 0.937, 0.4364, 0.8249], ["Si", 0.045, 0.0756, 0.8922], ["O", 0.1784, 0.351, 0.7706], ["O", 0.9374, 0.9671, 0.6203], ["O", 0.6948, 0.2921, 0.7061], ["Ge", 0.2503, 0.2643, 0.7887], ["Ge", 0.783, 0.9794, 0.7015], ["O", 0.3365, 0.1615, 0.9579], ["Si", 0.2791, 0.0853, 0.6456], ["O", 0.6494, 0.0098, 0.9151], ["O", 0.8628, 0.5505, 0.9232], ["O", 0.5657, 0.4032, 0.9141], ["O", 0.8703, 0.4973, 0.7335], ["O", 0.5833, 0.1811, 0.8599], ["O", 0.3914, 0.896, 0.6174], ["O", 0.6404, 0.3362, 0.9631], ["O", 0.3709, 0.8894, 0.7135], ["O", 0.6808, 0.9823, 0.7628], ["O", 0.3112, 0.4547, 0.6703], ["Ge", 0.1612, 0.0372, 0.9414], ["O", 0.6079, 0.4133, 0.739], ["O", 0.3911, 0.1748, 0.6223], ["O", 0.387, 0.2915, 0.767], ["O", 0.5358, 0.0219, 0.9636], ["O", 0.2673, 0.8952, 0.8721], ["Ge", 0.1355, 0.7578, 0.8163], ["O", 0.6264, 0.0825, 0.8083], ["O", 0.7695, 0.3705, 0.8229], ["O", 0.6446, 0.8403, 0.6203], ["O", 0.2265, 0.8387, 0.9656], ["O", 0.1051, 0.2531, 0.6999], ["O", 0.9696, 0.3089, 0.7419], ["O", 0.8816, 0.6891, 0.6204], ["Ge", 0.8454, 0.9939, 0.7647], ["O", 0.1505, 0.0838, 0.7907], ["Si", 0.1912, 0.977, 0.8591], ["Ge", 0.3555, 0.3212, 0.8508], ["O", 0.1587, 0.9565, 0.6239], ["Ge", 0.6334, 0.0697, 0.845], ["O", 0.8913, 0.9987, 0.7285], ["O", 0.4377, 0.6195, 0.9172], ["O", 0.4958, 0.1324, 0.9182], ["O", 0.2713, 0.3373, 0.821], ["O", 0.4831, 0.5072, 0.6217], ["Si", 0.4907, 0.9014, 0.6927], ["O", 0.3204, 0.6345, 0.6229], ["O", 0.3844, 0.8608, 0.9221], ["O", 0.904, 0.0146, 0.9106], ["Si", 0.2752, 0.7575, 0.945], ["Si", 0.8309, 0.4399, 0.641], ["O", 0.0079, 0.8482, 0.671], ["O", 0.9323, 0.1458, 0.7843], ["Ge", 0.3504, 0.9947, 0.739], ["O", 0.4229, 0.7916, 0.6676], ["O", 0.9874, 0.4036, 0.7948], ["O", 0.8358, 0.168, 0.6975], ["Ge", 0.3455, 0.7994, 0.8598], ["Si", 0.7168, 0.3567, 0.7375], ["Ge", 0.6536, 0.3555, 0.8496], ["Si", 0.2591, 0.3068, 0.6862], ["O", 0.4819, 0.5177, 0.9634], ["O", 0.367, 0.3436, 0.7116], ["O", 0.6226, 0.7943, 0.9596], ["O", 0.1832, 0.1426, 0.9122], ["O", 0.8548, 0.7308, 0.9655], ["O", 0.0449, 0.036, 0.9644], ["O", 0.0204, 0.4363, 0.6935], ["Si", 0.6153, 0.0782, 0.7755], ["O", 0.1559, 0.6257, 0.9294], ["O", 0.5225, 0.3825, 0.8365], ["O", 0.1788, 0.9621, 0.7416], ["O", 0.433, 0.1604, 0.7245], ["O", 0.1345, 0.9045, 0.8287], ["O", 0.001, 0.6018, 0.8282], ["Ge", 0.3253, 0.4752, 0.6345], ["O", 0.7786, 0.2874, 0.6556], ["O", 0.8283, 0.1406, 0.6217], ["O", 0.0736, 0.8667, 0.9253], ["O", 0.4489, 0.9966, 0.7672], ["Ge", 0.1029, 0.4525, 0.9415], ["O", 0.8198, 0.9485, 0.6683], ["Si", 0.5199, 0.0087, 0.9308], ["O", 0.8569, 0.1513, 0.9589], ["Ge", 0.8235, 0.1041, 0.9249], ["O", 0.2982, 0.9916, 0.6702], ["O", 0.5265, 0.9003, 0.8565], ["O", 0.1639, 0.4202, 0.9088], ["Ge", 0.791, 0.9809, 0.6338], ["O", 0.2971, 0.1444, 0.8565], ["O", 0.9675, 0.4784, 0.6226], ["Ge", 0.1526, 0.8233, 0.6772], ["Si", 0.3333, 0.7723, 0.6397], ["O", 0.1767, 0.3387, 0.6204], ["O", 0.8849, 0.2497, 0.9011], ["O", 0.8035, 0.1138, 0.8519], ["Ge", 0.9497, 0.5454, 0.7005], ["O", 0.2998, 0.6398, 0.8741], ["O", 0.9682, 0.4426, 0.9624], ["O", 0.9003, 0.8746, 0.7737], ["O", 0.2412, 0.1865, 0.6641], ["Ge", 0.9814, 0.8471, 0.6356], ["Si", 0.7251, 0.5241, 0.9051], ["Ge", 0.9026, 0.7251, 0.9321], ["O", 0.1822, 0.3822, 0.9623], ["Ge", 0.0818, 0.9245, 0.7737], ["O", 0.6915, 0.2347, 0.7599], ["Si", 0.4868, 0.6522, 0.9495], ["Si", 0.3134, 0.5285, 0.8948], ["O", 0.0923, 0.7139, 0.706], ["Si", 0.0169, 0.3077, 0.7743], ["O", 0.9861, 0.3782, 0.8508], ["O", 0.0507, 0.9547, 0.874], ["O", 0.758, 0.6868, 0.9085], ["O", 0.3583, 0.434, 0.8756], ["O", 0.0521, 0.1927, 0.8704]]}, "definitions": "The barrier for holes is the channel's valence edge less the insulator's, and that for electrons is the insulator's conduction edge less the channel's. By our own rule, the glass's valence edge passes over one filled level for every 20 anions, which in oxides usually puts it 0.2 to 0.7 eV under the highest, and with nitrogen can put it further. Its conduction edge passes over up to as many empty levels that are spread over fewer than ten atoms.", "run_times": ["r²SCAN and HSE06 on the channel's crystal (4 atoms): 11 s on 16 vCPUs (Intel Xeon).", "melt, quench and vibrations of the glass with PET-MAD, 6 runs (114 atoms): 1,034 to 2,218 s each on 4 vCPUs (AMD EPYC, Intel Xeon).", "r²SCAN relaxation of the glass in the DFT code, 6 runs (114 atoms): 96 to 491 s each on 16 vCPUs (AMD EPYC).", "levels of the glass in the DFT code, once with HSE06 and twice with dielectric-dependent PBE0, 6 runs (114 atoms): 272 to 315 s each on 16 vCPUs (AMD EPYC).", "melt and quench of the insulator on the channel with PET-MAD, 10 runs (297 atoms): 631 to 1,706 s each on 16 vCPUs (AMD EPYC, Intel Xeon).", "r²SCAN relaxation of the stack in the DFT code, 10 runs (387 atoms): 325 to 728 s each on 16 vCPUs (AMD EPYC, Intel Xeon)."]}